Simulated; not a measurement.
{"series": "Ions by the loss of Cl from TiCpClₙ, in the gas", "what_changes": "the number of Cl ligands, n", "about": "These values are gathered from the members' own records, and the series may have further members that aren't given here. A pair of members is compared in the methods that have both. The methods disagree on it if two put it in opposite orders, each by more than any stated margin, and it's otherwise too close to tell if one is within that margin. Signs are counted likewise. A percentage is null where the mean size is within the margin. Agreement between methods doesn't show that they're right.", "quantities": [{"quantity": "the threshold at 0 K of dissociative attachment, with the electron on what is lost, in eV", "methods_and_checks": ["A threshold is the least energy that an electron has to bring for the parts at rest, with no barrier or resonance calculated, and a negative one means that the step gives out energy. Single points in PySCF, in a triple-zeta basis with diffuse functions (quadruple zeta for CCSD(T)), on ωB97X-D3(BJ) structures, with a shared spin–orbit shift and, unless the value is vertical, zero-point energy. A member may never have been made. Each ion has the lowest form that any start reached. Other isomers weren't searched for, and may lie lower. Thresholds of attachment aren't checked against measurements."], "members": [{"member": "e⁻ + TiCpCl → TiCp + Cl⁻", "note": "The doublet of TiCp lies too close to its quartet to be sure of its spin.", "ωB97M-V": 1.96, "PBE0-D3(BJ)": 1.92, "r²SCAN-D4": 1.95, "B2GP-PLYP-D3(BJ)": 1.98, "CCSD(T)": 1.99}, {"member": "e⁻ + TiCpCl2 → TiCpCl + Cl⁻", "ωB97M-V": 0.78, "PBE0-D3(BJ)": 0.89, "r²SCAN-D4": 1.02, "B2GP-PLYP-D3(BJ)": 0.98, "CCSD(T)": 1.03}, {"member": "e⁻ + TiCpCl3 → TiCpCl2 + Cl⁻", "ωB97M-V": -0.19, "PBE0-D3(BJ)": 0.03, "r²SCAN-D4": 0.29, "B2GP-PLYP-D3(BJ)": 0.33}], "agreement": {"margin": 0.05, "all methods": {"on_each_member's_sign": {"agree": 2, "disagree": 1}, "on_each_pair's_order": {"agree": 3, "disagree": 0}}, "PBE0-D3(BJ) against ωB97M-V": {"on_each_member's_sign": {"agree": 2, "disagree": 0, "too_close_to_tell": 1}, "on_each_pair's_order": {"agree": 3, "disagree": 0}, "mean_difference": 0.0967, "mean_absolute_difference_as_percent_of_the_mean_size": 12.6, "mean_absolute_difference_in_changes_between_members_as_percent_of_their_mean_size": 12.1}, "r²SCAN-D4 against ωB97M-V": {"on_each_member's_sign": {"agree": 2, "disagree": 1}, "on_each_pair's_order": {"agree": 3, "disagree": 0}, "mean_difference": 0.237, "mean_absolute_difference_as_percent_of_the_mean_size": 24.9, "mean_absolute_difference_in_changes_between_members_as_percent_of_their_mean_size": 22.8}, "B2GP-PLYP-D3(BJ) against ωB97M-V": {"on_each_member's_sign": {"agree": 2, "disagree": 1}, "on_each_pair's_order": {"agree": 3, "disagree": 0}, "mean_difference": 0.247, "mean_absolute_difference_as_percent_of_the_mean_size": 25.3, "mean_absolute_difference_in_changes_between_members_as_percent_of_their_mean_size": 23.3}, "CCSD(T) against ωB97M-V": {"on_each_member's_sign": {"agree": 2, "disagree": 0}, "on_each_pair's_order": {"agree": 1, "disagree": 0}, "mean_difference": 0.14, "mean_absolute_difference_as_percent_of_the_mean_size": 10.2, "mean_absolute_difference_in_changes_between_members_as_percent_of_their_mean_size": 18.6}}}, {"quantity": "the threshold at 0 K of dissociative ionisation, in eV", "methods_and_checks": ["A threshold is the least energy that an electron has to bring for the parts at rest, with no barrier or resonance calculated, and a negative one means that the step gives out energy. Single points in PySCF, in a triple-zeta basis with diffuse functions (quadruple zeta for CCSD(T)), on ωB97X-D3(BJ) structures, with a shared spin–orbit shift and, unless the value is vertical, zero-point energy. A member may never have been made. Each ion has the lowest form that any start reached. Other isomers weren't searched for, and may lie lower. The check that follows covers only the members that are marked as within it. On 16 measured thresholds of dissociative ionisation (of halomethanes, three hydrides and three carbonyls), ωB97M-V is off by a mean of 0.25 eV (2.1%), which passes the limit of 3% that was set beforehand, as do its trends."], "members": [{"member": "e⁻ + TiCpCl → TiCp⁺ + Cl + 2 e⁻", "ωB97M-V": 10.95, "PBE0-D3(BJ)": 10.94, "r²SCAN-D4": 11.05, "B2GP-PLYP-D3(BJ)": 11.02, "CCSD(T)": 11.09}, {"member": "e⁻ + TiCpCl2 → TiCpCl⁺ + Cl + 2 e⁻", "ωB97M-V": 11.17, "PBE0-D3(BJ)": 11.15, "r²SCAN-D4": 11.32, "B2GP-PLYP-D3(BJ)": 11.21, "CCSD(T)": 11.33}, {"member": "e⁻ + TiCpCl3 → TiCpCl2⁺ + Cl + 2 e⁻", "ωB97M-V": 11.29, "PBE0-D3(BJ)": 11.28, "r²SCAN-D4": 11.4, "B2GP-PLYP-D3(BJ)": 11.33}], "agreement": {"margin": 0.05, "all methods": {"on_each_member's_sign": {"agree": 3, "disagree": 0}, "on_each_pair's_order": {"agree": 3, "disagree": 0}}, "PBE0-D3(BJ) against ωB97M-V": {"on_each_member's_sign": {"agree": 3, "disagree": 0}, "on_each_pair's_order": {"agree": 3, "disagree": 0}, "mean_difference": -0.0133, "mean_absolute_difference_as_percent_of_the_mean_size": 0.1, "mean_absolute_difference_in_changes_between_members_as_percent_of_their_mean_size": 2.9}, "r²SCAN-D4 against ωB97M-V": {"on_each_member's_sign": {"agree": 3, "disagree": 0}, "on_each_pair's_order": {"agree": 3, "disagree": 0}, "mean_difference": 0.12, "mean_absolute_difference_as_percent_of_the_mean_size": 1.1, "mean_absolute_difference_in_changes_between_members_as_percent_of_their_mean_size": 14.7}, "B2GP-PLYP-D3(BJ) against ωB97M-V": {"on_each_member's_sign": {"agree": 3, "disagree": 0}, "on_each_pair's_order": {"agree": 3, "disagree": 0}, "mean_difference": 0.05, "mean_absolute_difference_as_percent_of_the_mean_size": 0.4, "mean_absolute_difference_in_changes_between_members_as_percent_of_their_mean_size": 8.8}, "CCSD(T) against ωB97M-V": {"on_each_member's_sign": {"agree": 2, "disagree": 0}, "on_each_pair's_order": {"agree": 1, "disagree": 0}, "mean_difference": 0.15, "mean_absolute_difference_as_percent_of_the_mean_size": 1.4, "mean_absolute_difference_in_changes_between_members_as_percent_of_their_mean_size": 9.1}}}, {"quantity": "the threshold at 0 K of dissociative attachment, with the electron on what remains, in eV", "methods_and_checks": ["A threshold is the least energy that an electron has to bring for the parts at rest, with no barrier or resonance calculated, and a negative one means that the step gives out energy. Single points in PySCF, in a triple-zeta basis with diffuse functions (quadruple zeta for CCSD(T)), on ωB97X-D3(BJ) structures, with a shared spin–orbit shift and, unless the value is vertical, zero-point energy. A member may never have been made. Each ion has the lowest form that any start reached. Other isomers weren't searched for, and may lie lower. Thresholds of attachment aren't checked against measurements."], "members": [{"member": "e⁻ + TiCpCl → TiCp⁻ + Cl", "note": "The methods disagree on the spin of TiCp⁻: the quintet is lower in PBE0-D3(BJ) and r²SCAN-D4, by up to 0.15 eV. The relaxed TiCp⁻ is taken as the triplet in every method. In r²SCAN-D4, TiCp⁻ slid away from the electronic state that it started in.", "ωB97M-V": 5.0, "PBE0-D3(BJ)": 5.11, "r²SCAN-D4": 5.14, "B2GP-PLYP-D3(BJ)": 5.05, "CCSD(T)": 4.92}, {"member": "e⁻ + TiCpCl2 → TiCpCl⁻ + Cl", "note": "The doublet of TiCpCl⁻ lies too close to its quartet to be sure of its spin.", "ωB97M-V": 3.89, "PBE0-D3(BJ)": 3.78, "r²SCAN-D4": 3.86, "B2GP-PLYP-D3(BJ)": 3.97, "CCSD(T)": 4.01}, {"member": "e⁻ + TiCpCl3 → TiCpCl2⁻ + Cl", "ωB97M-V": 1.84, "PBE0-D3(BJ)": 2.11, "r²SCAN-D4": 2.5, "B2GP-PLYP-D3(BJ)": 2.51}], "agreement": {"margin": 0.05, "all methods": {"on_each_member's_sign": {"agree": 3, "disagree": 0}, "on_each_pair's_order": {"agree": 3, "disagree": 0}}, "PBE0-D3(BJ) against ωB97M-V": {"on_each_member's_sign": {"agree": 3, "disagree": 0}, "on_each_pair's_order": {"agree": 3, "disagree": 0}, "mean_difference": 0.09, "mean_absolute_difference_as_percent_of_the_mean_size": 4.6, "mean_absolute_difference_in_changes_between_members_as_percent_of_their_mean_size": 12.0}, "r²SCAN-D4 against ωB97M-V": {"on_each_member's_sign": {"agree": 3, "disagree": 0}, "on_each_pair's_order": {"agree": 3, "disagree": 0}, "mean_difference": 0.257, "mean_absolute_difference_as_percent_of_the_mean_size": 7.7, "mean_absolute_difference_in_changes_between_members_as_percent_of_their_mean_size": 21.8}, "B2GP-PLYP-D3(BJ) against ωB97M-V": {"on_each_member's_sign": {"agree": 3, "disagree": 0}, "on_each_pair's_order": {"agree": 3, "disagree": 0}, "mean_difference": 0.267, "mean_absolute_difference_as_percent_of_the_mean_size": 7.5, "mean_absolute_difference_in_changes_between_members_as_percent_of_their_mean_size": 19.6}, "CCSD(T) against ωB97M-V": {"on_each_member's_sign": {"agree": 2, "disagree": 0}, "on_each_pair's_order": {"agree": 1, "disagree": 0}, "mean_difference": 0.02, "mean_absolute_difference_as_percent_of_the_mean_size": 2.2, "mean_absolute_difference_in_changes_between_members_as_percent_of_their_mean_size": 18.0}}}]}